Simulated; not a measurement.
{"material": "amorphous Y₀.₈Ga₀.₂O₁.₅ on GaN", "family": "amorphous insulators on GaN and silicon carbide", "design": {"channel": "GaN", "host": "Y", "guest": "Ga", "share": 0.2, "nitrogen": 0}, "what": "one periodic stack of amorphous Y₀.₈Ga₀.₂O₁.₅ and GaN(0001), with two interfaces", "formula": "Ga129Y35H18N120O75", "method": "Quenched from the melt with the learned potential PET-MAD, and partly relaxed in r²SCAN with the channel's inner planes held. The barriers use this stack's line-up, HSE06 edges for the channel, and dielectric-dependent PBE0 edges for the vibrating glass. The channel is two mirrored halves, whose backs are capped with hydrogen and face each other across a gap.", "check_against_measurements": {"summary": "Barriers for holes were compared with 18 photoemission values from three groups, mostly of simple oxides on GaN. A change of insulator within one group's values was 0.63 eV off, against 1.03 eV for predicting no change, but among the metal oxides alone it was hardly better than predicting no change. Barriers for electrons failed the same check (1.6 eV off, no better than no change), and oxynitrides, the interface's own dipole and the other properties are unchecked.", "properties": {"barrier for holes": {"bar": "missed, with an error in a change of 0.63 eV, where 0.5 was allowed and predicting no change gives 1.03", "least_change_taken_as_resolved": "0.65 eV"}}, "failed": {"barrier for electrons": "an error in a change of 1.63 eV, against a bar of 0.50 and 1.60 for predicting no change"}}, "known_limit": "Against 12 measured cases on GaN and SiC, ten of this method's conduction edges were within about 0.8 eV, as often high as low. MgO's was about 3 eV too low, and that of an oxide of Al and Ti 1.5 eV too high. So a change in the barrier for electrons between insulators was no better than predicting none.", "caveats": ["By our own rule, a cell is partly crystallised if its cations' strongest Bragg peak is over half a perfect crystal's. Glassy ones have 0.15 to 0.4 of it, and some lie between.", "The hybrid's gaps of these glasses can miss those of real films by about 2 eV either way. Silica's is 9.9 eV against a measured 8.9 (Afanas'ev and Stesmans, 2000), and MgO's barriers on GaN are 2.3 eV for holes and 0.1 for electrons, against a measured 1.2 and 2.8 (Supardan and colleagues, 2019)."], "quench_ps": 13.8, "partly_crystallised": false, "strongest_bragg_peak_of_the_cations": 0.262, "barriers_ev": {"electrons": 1.174, "holes": 1.207}, "r2scan_gap_at_one_k_point_ev": 2.394, "largest_force_left_ev_angstrom": 0.114, "structure_from_learned_potential": {"lattice_angstrom": [[9.567, 5.524, 0.0], [-9.567, 5.524, 0.0], [0.0, 0.0, 47.51]], "sites_fractional": [["Ga", 0.9988, 0.503, 0.5898], ["Ga", 0.1698, 0.8445, 0.5906], ["Ga", 0.0008, 0.0016, 0.5926], ["Ga", 0.1669, 0.3377, 0.5921], ["Ga", 0.3338, 0.6744, 0.5899], ["Ga", 0.3328, 0.1708, 0.5919], ["Ga", 0.4987, 0.5027, 0.5897], ["Ga", 0.6673, 0.8357, 0.589], ["Ga", 0.5014, 0.0027, 0.5914], ["Ga", 0.6566, 0.3289, 0.5899], ["Ga", 0.8311, 0.6671, 0.5897], ["Ga", 0.8337, 0.1724, 0.5903], ["N", 0.1645, 0.6732, 0.5771], ["N", 0.3374, 0.0073, 0.5774], ["N", 0.1663, 0.1698, 0.5783], ["N", 0.3323, 0.5046, 0.5773], ["N", 0.5018, 0.8383, 0.5766], ["N", 0.4946, 0.335, 0.5765], ["N", 0.6661, 0.6681, 0.5763], ["N", 0.8356, 0.004, 0.5778], ["N", 0.6656, 0.167, 0.5765], ["N", 0.828, 0.4976, 0.5774], ["N", 0.9978, 0.8353, 0.5771], ["N", 0.0027, 0.3383, 0.577], ["Ga", 0.1663, 0.6677, 0.536], ["Ga", 0.3343, 0.0013, 0.5363], ["Ga", 0.1668, 0.1671, 0.5368], ["Ga", 0.3328, 0.5002, 0.5362], ["Ga", 0.5002, 0.8343, 0.5358], ["Ga", 0.4989, 0.333, 0.5358], ["Ga", 0.6665, 0.6665, 0.5355], ["Ga", 0.8345, 0.0009, 0.5364], ["Ga", 0.6664, 0.1662, 0.5359], ["Ga", 0.8325, 0.4994, 0.536], ["Ga", 0.9998, 0.834, 0.5362], ["Ga", 0.0009, 0.334, 0.536], ["N", 0.0, 0.5, 0.5224], ["N", 0.1667, 0.8333, 0.5224], ["N", 0.0, 0.0, 0.5224], ["N", 0.1667, 0.3333, 0.5224], ["N", 0.3333, 0.6667, 0.5224], ["N", 0.3333, 0.1667, 0.5224], ["N", 0.5, 0.5, 0.5224], ["N", 0.6667, 0.8333, 0.5224], ["N", 0.5, 0.0, 0.5224], ["N", 0.6667, 0.3333, 0.5224], ["N", 0.8333, 0.6667, 0.5224], ["N", 0.8333, 0.1667, 0.5224], ["Ga", 0.0, 0.5, 0.4812], ["Ga", 0.1667, 0.8333, 0.4812], ["Ga", 0.0, 0.0, 0.4812], ["Ga", 0.1667, 0.3333, 0.4812], ["Ga", 0.3333, 0.6667, 0.4812], ["Ga", 0.3333, 0.1667, 0.4812], ["Ga", 0.5, 0.5, 0.4812], ["Ga", 0.6667, 0.8333, 0.4812], ["Ga", 0.5, 0.0, 0.4812], ["Ga", 0.6667, 0.3333, 0.4812], ["Ga", 0.8333, 0.6667, 0.4812], ["Ga", 0.8333, 0.1667, 0.4812], ["N", 0.1667, 0.6667, 0.4678], ["N", 0.3333, 1.0, 0.4678], ["N", 0.1667, 0.1667, 0.4678], ["N", 0.3333, 0.5, 0.4678], ["N", 0.5, 0.8333, 0.4678], ["N", 0.5, 0.3333, 0.4678], ["N", 0.6667, 0.6667, 0.4678], ["N", 0.8333, 1.0, 0.4678], ["N", 0.6667, 0.1667, 0.4678], ["N", 0.8333, 0.5, 0.4678], ["N", 0.0, 0.8333, 0.4678], ["N", 1.0, 0.3333, 0.4678], ["Ga", 0.1667, 0.6667, 0.4266], ["Ga", 0.3333, 1.0, 0.4266], ["Ga", 0.1667, 0.1667, 0.4266], ["Ga", 0.3333, 0.5, 0.4266], ["Ga", 0.5, 0.8333, 0.4266], ["Ga", 0.5, 0.3333, 0.4266], ["Ga", 0.6667, 0.6667, 0.4266], ["Ga", 0.8333, 1.0, 0.4266], ["Ga", 0.6667, 0.1667, 0.4266], ["Ga", 0.8333, 0.5, 0.4266], ["Ga", 0.0, 0.8333, 0.4266], ["Ga", 1.0, 0.3333, 0.4266], ["N", 0.0, 0.5, 0.4131], ["N", 0.1667, 0.8333, 0.4131], ["N", 0.0, 0.0, 0.4131], ["N", 0.1667, 0.3333, 0.4131], ["N", 0.3333, 0.6667, 0.4131], ["N", 0.3333, 0.1667, 0.4131], ["N", 0.5, 0.5, 0.4131], ["N", 0.6667, 0.8333, 0.4131], ["N", 0.5, 0.0, 0.4131], ["N", 0.6667, 0.3333, 0.4131], ["N", 0.8333, 0.6667, 0.4131], ["N", 0.8333, 0.1667, 0.4131], ["Ga", 0.0, 0.5, 0.3719], ["Ga", 0.1667, 0.8333, 0.3719], ["Ga", 0.0, 0.0, 0.3719], ["Ga", 0.1667, 0.3333, 0.3719], ["Ga", 0.3333, 0.6667, 0.3719], ["Ga", 0.3333, 0.1667, 0.3719], ["Ga", 0.5, 0.5, 0.3719], ["Ga", 0.6667, 0.8333, 0.3719], ["Ga", 0.5, 0.0, 0.3719], ["Ga", 0.6667, 0.3333, 0.3719], ["Ga", 0.8333, 0.6667, 0.3719], ["Ga", 0.8333, 0.1667, 0.3719], ["N", 0.1667, 0.6667, 0.3584], ["N", 0.3333, 1.0, 0.3584], ["N", 0.1667, 0.1667, 0.3584], ["N", 0.3333, 0.5, 0.3584], ["N", 0.5, 0.8333, 0.3584], ["N", 0.5, 0.3333, 0.3584], ["N", 0.6667, 0.6667, 0.3584], ["N", 0.8333, 1.0, 0.3584], ["N", 0.6667, 0.1667, 0.3584], ["N", 0.8333, 0.5, 0.3584], ["N", 0.0, 0.8333, 0.3584], ["N", 1.0, 0.3333, 0.3584], ["H", 0.3333, 1.0, 0.337], ["H", 0.1667, 0.1667, 0.337], ["H", 0.3333, 0.5, 0.337], ["H", 0.5, 0.8333, 0.337], ["H", 0.6667, 0.6667, 0.337], ["H", 0.6667, 0.1667, 0.337], ["H", 0.8333, 0.5, 0.337], ["H", 0.0, 0.8333, 0.337], ["H", 1.0, 0.3333, 0.337], ["Ga", 0.0014, 0.505, 0.9994], ["Ga", 0.1681, 0.8346, 0.9978], ["Ga", 0.9982, 0.9976, 0.9991], ["Ga", 0.1728, 0.3303, 0.0019], ["Ga", 0.3286, 0.6579, 0.0015], ["Ga", 0.3334, 0.1621, 0.0016], ["Ga", 0.5057, 0.5038, 0.9991], ["Ga", 0.6622, 0.8352, 0.9989], ["Ga", 0.4989, 0.9976, 0.0001], ["Ga", 0.6676, 0.3331, 0.008], ["Ga", 0.8353, 0.67, 0.9955], ["Ga", 0.8424, 0.1739, 0.9981], ["N", 0.166, 0.6691, 0.0137], ["N", 0.3336, 0.9973, 0.0139], ["N", 0.1654, 0.1609, 0.0143], ["N", 0.3393, 0.4965, 0.0146], ["N", 0.4954, 0.8299, 0.014], ["N", 0.5004, 0.3342, 0.014], ["N", 0.6707, 0.6696, 0.0118], ["N", 0.8328, 0.0028, 0.0125], ["N", 0.6696, 0.1662, 0.0135], ["N", 0.8332, 0.5034, 0.0128], ["N", 0.9988, 0.8303, 0.0123], ["N", 0.0075, 0.3396, 0.0131], ["Ga", 0.1669, 0.6679, 0.0544], ["Ga", 0.3327, 0.9985, 0.0546], ["Ga", 0.1656, 0.1652, 0.055], ["Ga", 0.3344, 0.4998, 0.0551], ["Ga", 0.4997, 0.8326, 0.0546], ["Ga", 0.4981, 0.3338, 0.0556], ["Ga", 0.668, 0.6675, 0.0535], ["Ga", 0.8335, 0.0003, 0.0538], ["Ga", 0.6672, 0.1643, 0.0553], ["Ga", 0.8359, 0.5036, 0.0549], ["Ga", 0.0, 0.8328, 0.0535], ["Ga", 0.0009, 0.3343, 0.0543], ["N", 0.0, 0.5, 0.0681], ["N", 0.1667, 0.8333, 0.0681], ["N", 0.0, 0.0, 0.0681], ["N", 0.1667, 0.3333, 0.0681], ["N", 0.3333, 0.6667, 0.0681], ["N", 0.3333, 0.1667, 0.0681], ["N", 0.5, 0.5, 0.0681], ["N", 0.6667, 0.8333, 0.0681], ["N", 0.5, 0.0, 0.0681], ["N", 0.6667, 0.3333, 0.0681], ["N", 0.8333, 0.6667, 0.0681], ["N", 0.8333, 0.1667, 0.0681], ["Ga", 0.0, 0.5, 0.1093], ["Ga", 0.1667, 0.8333, 0.1093], ["Ga", 0.0, 0.0, 0.1093], ["Ga", 0.1667, 0.3333, 0.1093], ["Ga", 0.3333, 0.6667, 0.1093], ["Ga", 0.3333, 0.1667, 0.1093], ["Ga", 0.5, 0.5, 0.1093], ["Ga", 0.6667, 0.8333, 0.1093], ["Ga", 0.5, 0.0, 0.1093], ["Ga", 0.6667, 0.3333, 0.1093], ["Ga", 0.8333, 0.6667, 0.1093], ["Ga", 0.8333, 0.1667, 0.1093], ["N", 0.1667, 0.6667, 0.1228], ["N", 0.3333, 1.0, 0.1228], ["N", 0.1667, 0.1667, 0.1228], ["N", 0.3333, 0.5, 0.1228], ["N", 0.5, 0.8333, 0.1228], ["N", 0.5, 0.3333, 0.1228], ["N", 0.6667, 0.6667, 0.1228], ["N", 0.8333, 1.0, 0.1228], ["N", 0.6667, 0.1667, 0.1228], ["N", 0.8333, 0.5, 0.1228], ["N", 0.0, 0.8333, 0.1228], ["N", 1.0, 0.3333, 0.1228], ["Ga", 0.1667, 0.6667, 0.164], ["Ga", 0.3333, 1.0, 0.164], ["Ga", 0.1667, 0.1667, 0.164], ["Ga", 0.3333, 0.5, 0.164], ["Ga", 0.5, 0.8333, 0.164], ["Ga", 0.5, 0.3333, 0.164], ["Ga", 0.6667, 0.6667, 0.164], ["Ga", 0.8333, 1.0, 0.164], ["Ga", 0.6667, 0.1667, 0.164], ["Ga", 0.8333, 0.5, 0.164], ["Ga", 0.0, 0.8333, 0.164], ["Ga", 1.0, 0.3333, 0.164], ["N", 0.0, 0.5, 0.1775], ["N", 0.1667, 0.8333, 0.1775], ["N", 0.0, 0.0, 0.1775], ["N", 0.1667, 0.3333, 0.1775], ["N", 0.3333, 0.6667, 0.1775], ["N", 0.3333, 0.1667, 0.1775], ["N", 0.5, 0.5, 0.1775], ["N", 0.6667, 0.8333, 0.1775], ["N", 0.5, 0.0, 0.1775], ["N", 0.6667, 0.3333, 0.1775], ["N", 0.8333, 0.6667, 0.1775], ["N", 0.8333, 0.1667, 0.1775], ["Ga", 0.0, 0.5, 0.2187], ["Ga", 0.1667, 0.8333, 0.2187], ["Ga", 0.0, 0.0, 0.2187], ["Ga", 0.1667, 0.3333, 0.2187], ["Ga", 0.3333, 0.6667, 0.2187], ["Ga", 0.3333, 0.1667, 0.2187], ["Ga", 0.5, 0.5, 0.2187], ["Ga", 0.6667, 0.8333, 0.2187], ["Ga", 0.5, 0.0, 0.2187], ["Ga", 0.6667, 0.3333, 0.2187], ["Ga", 0.8333, 0.6667, 0.2187], ["Ga", 0.8333, 0.1667, 0.2187], ["N", 0.1667, 0.6667, 0.2321], ["N", 0.3333, 1.0, 0.2321], ["N", 0.1667, 0.1667, 0.2321], ["N", 0.3333, 0.5, 0.2321], ["N", 0.5, 0.8333, 0.2321], ["N", 0.5, 0.3333, 0.2321], ["N", 0.6667, 0.6667, 0.2321], ["N", 0.8333, 1.0, 0.2321], ["N", 0.6667, 0.1667, 0.2321], ["N", 0.8333, 0.5, 0.2321], ["N", 0.0, 0.8333, 0.2321], ["N", 1.0, 0.3333, 0.2321], ["H", 0.3333, 1.0, 0.2536], ["H", 0.1667, 0.1667, 0.2536], ["H", 0.3333, 0.5, 0.2536], ["H", 0.5, 0.8333, 0.2536], ["H", 0.6667, 0.6667, 0.2536], ["H", 0.6667, 0.1667, 0.2536], ["H", 0.8333, 0.5, 0.2536], ["H", 0.0, 0.8333, 0.2536], ["H", 1.0, 0.3333, 0.2536], ["O", 0.3096, 0.2609, 0.912], ["Ga", 0.4778, 0.1331, 0.6496], ["O", 0.8911, 0.0579, 0.7275], ["Ga", 0.6075, 0.9387, 0.8887], ["O", 0.4235, 0.4901, 0.7616], ["O", 0.9776, 0.6802, 0.7345], ["O", 0.3726, 0.3051, 0.8177], ["O", 0.3953, 0.5315, 0.8551], ["O", 0.3202, 0.0334, 0.6769], ["O", 0.0035, 0.0197, 0.902], ["O", 0.3332, 0.6997, 0.6279], ["O", 0.1567, 0.8826, 0.9005], ["O", 0.8985, 0.8416, 0.7861], ["O", 0.172, 0.8499, 0.959], ["Y", 0.1327, 0.1429, 0.8172], ["O", 0.8597, 0.2185, 0.9608], ["O", 0.9297, 0.9865, 0.8416], ["Y", 0.924, 0.1142, 0.6587], ["O", 0.1808, 0.3557, 0.6312], ["Ga", 0.5704, 0.4593, 0.7567], ["O", 0.4846, 0.9884, 0.9026], ["O", 0.8644, 0.3336, 0.7427], ["O", 0.513, 0.1456, 0.8436], ["O", 0.1915, 0.4453, 0.729], ["O", 0.7096, 0.351, 0.9172], ["Y", 0.9964, 0.8726, 0.8723], ["Y", 0.6032, 0.6756, 0.871], ["O", 0.8599, 0.5272, 0.6829], ["O", 0.0094, 0.5673, 0.7927], ["Y", 0.5263, 0.2451, 0.8005], ["O", 0.6596, 0.8156, 0.628], ["O", 0.22, 0.0664, 0.7312], ["Ga", 0.4581, 0.8992, 0.7546], ["Y", 0.7996, 0.3453, 0.6534], ["O", 0.6495, 0.4861, 0.7927], ["O", 0.7564, 0.9868, 0.7937], ["Y", 0.1454, 0.5642, 0.8731], ["O", 0.5876, 0.4609, 0.8793], ["O", 0.2838, 0.5649, 0.7958], ["Y", 0.7648, 0.8863, 0.7547], ["O", 0.0206, 0.8527, 0.683], ["O", 0.1536, 0.6725, 0.6846], ["O", 0.653, 0.6852, 0.6815], ["O", 0.728, 0.258, 0.8015], ["Y", 0.2406, 0.7325, 0.7987], ["O", 0.6191, 0.2944, 0.6277], ["Y", 0.3498, 0.3222, 0.8672], ["Y", 0.1824, 0.8596, 0.7151], ["Ga", 0.2364, 0.4427, 0.766], ["O", 0.4999, 0.9978, 0.6309], ["O", 0.5111, 0.5059, 0.6288], ["Ga", 0.6644, 0.6618, 0.6432], ["O", 0.3029, 0.617, 0.9641], ["O", 0.3729, 0.579, 0.6751], ["O", 0.9396, 0.3097, 0.6844], ["O", 0.5516, 0.767, 0.9069], ["O", 0.9926, 0.9872, 0.9605], ["O", 0.7959, 0.7309, 0.8999], ["Y", 0.5217, 0.8403, 0.6562], ["O", 0.7673, 0.0508, 0.9094], ["Y", 0.1864, 0.5347, 0.6531], ["O", 0.3439, 0.1708, 0.9632], ["Y", 0.036, 0.6872, 0.9298], ["Y", 0.012, 0.4973, 0.7147], ["O", 0.711, 0.0018, 0.6778], ["Y", 0.442, 0.1861, 0.7136], ["Y", 0.4634, 0.5338, 0.8107], ["O", 0.2459, 0.762, 0.845], ["O", 0.2645, 0.7875, 0.7512], ["O", 0.3348, 0.1745, 0.6324], ["O", 0.6684, 0.7008, 0.8265], ["O", 0.0116, 0.0129, 0.6315], ["Y", 0.3486, 0.3593, 0.6587], ["Y", 0.6715, 0.5227, 0.9255], ["O", 0.6378, 0.832, 0.961], ["Y", 0.9268, 0.3402, 0.7846], ["Ga", 0.3492, 0.3275, 0.948], ["Y", 0.7468, 0.3726, 0.8718], ["O", 0.5211, 0.0426, 0.7294], ["O", 0.1667, 0.8802, 0.6286], ["Y", 0.1194, 0.1875, 0.7236], ["O", 0.1427, 0.168, 0.6779], ["O", 0.6968, 0.6354, 0.7414], ["Y", 0.421, 0.7968, 0.9387], ["O", 0.6098, 0.2131, 0.6813], ["O", 0.8013, 0.217, 0.8577], ["Y", 0.8714, 0.6381, 0.7762], ["O", 0.1989, 0.0361, 0.8488], ["O", 0.5478, 0.8022, 0.7417], ["O", 0.4261, 0.3774, 0.7035], ["O", 0.9487, 0.5651, 0.8794], ["Y", 0.1722, 0.0344, 0.9333], ["O", 0.9981, 0.5263, 0.961], ["O", 0.5095, 0.0034, 0.9619], ["Y", 0.9535, 0.1692, 0.8774], ["Y", 0.6471, 0.0589, 0.8248], ["Y", 0.0183, 0.7028, 0.6512], ["Y", 0.1068, 0.4339, 0.9412], ["Y", 0.8274, 0.6799, 0.7025], ["O", 0.8197, 0.6614, 0.6294], ["Y", 0.4628, 0.5906, 0.715], ["O", 0.5131, 0.4796, 0.9592], ["O", 0.9963, 0.514, 0.6292], ["O", 0.522, 0.2795, 0.7545], ["Y", 0.8105, 0.8926, 0.9322], ["Y", 0.7366, 0.1419, 0.7121], ["O", 0.4569, 0.944, 0.793], ["Ga", 0.8005, 0.8745, 0.8157], ["O", 0.192, 0.3195, 0.963], ["O", 0.1372, 0.2701, 0.8492], ["O", 0.2064, 0.6477, 0.9143], ["O", 0.1007, 0.2661, 0.7781], ["Ga", 0.1625, 0.0218, 0.6546], ["O", 0.6215, 0.8908, 0.8534], ["O", 0.06, 0.3685, 0.8983], ["Y", 0.335, 0.9638, 0.8664], ["O", 0.8447, 0.1979, 0.6283], ["O", 0.833, 0.665, 0.9559], ["Y", 0.6776, 0.155, 0.9355]]}, "structure_after_r2scan": {"lattice_angstrom": [[9.567, 5.524, 0.0], [-9.567, 5.524, 0.0], [0.0, 0.0, 47.51]], "sites_fractional": [["Ga", 0.9985, 0.501, 0.5898], ["Ga", 0.169, 0.8416, 0.5908], ["Ga", 0.0011, 0.9997, 0.5923], ["Ga", 0.1654, 0.3346, 0.5924], ["Ga", 0.3368, 0.6735, 0.5909], ["Ga", 0.332, 0.169, 0.5915], ["Ga", 0.4969, 0.5, 0.5902], ["Ga", 0.6679, 0.8347, 0.5889], ["Ga", 0.5013, 0.0024, 0.5902], ["Ga", 0.6568, 0.3286, 0.5899], ["Ga", 0.8296, 0.6656, 0.5901], ["Ga", 0.8332, 0.1711, 0.5898], ["N", 0.1669, 0.6716, 0.5778], ["N", 0.3357, 0.0051, 0.5772], ["N", 0.1659, 0.1682, 0.5781], ["N", 0.3312, 0.5025, 0.5777], ["N", 0.5022, 0.8374, 0.5766], ["N", 0.4945, 0.3338, 0.5765], ["N", 0.6646, 0.6659, 0.5765], ["N", 0.8361, 0.0029, 0.5777], ["N", 0.6656, 0.1672, 0.5762], ["N", 0.8284, 0.4974, 0.5776], ["N", 0.9973, 0.833, 0.5773], ["N", 0.0026, 0.337, 0.5768], ["Ga", 0.167, 0.6677, 0.5364], ["Ga", 0.3339, 0.0011, 0.5361], ["Ga", 0.1667, 0.1672, 0.5367], ["Ga", 0.3325, 0.5, 0.5365], ["Ga", 0.5, 0.8339, 0.5357], ["Ga", 0.4988, 0.3331, 0.5358], ["Ga", 0.6663, 0.6661, 0.5356], ["Ga", 0.8346, 0.0008, 0.5363], ["Ga", 0.6665, 0.1665, 0.5357], ["Ga", 0.8325, 0.4995, 0.5361], ["Ga", 0.9996, 0.8336, 0.5362], ["Ga", 0.0011, 0.334, 0.536], ["N", 0.0, 0.5, 0.5224], ["N", 0.1667, 0.8333, 0.5224], ["N", 0.0, 0.0, 0.5224], ["N", 0.1667, 0.3333, 0.5224], ["N", 0.3333, 0.6667, 0.5224], ["N", 0.3333, 0.1667, 0.5224], ["N", 0.5, 0.5, 0.5224], ["N", 0.6667, 0.8333, 0.5224], ["N", 0.5, 0.0, 0.5224], ["N", 0.6667, 0.3333, 0.5224], ["N", 0.8333, 0.6667, 0.5224], ["N", 0.8333, 0.1667, 0.5224], ["Ga", 0.0, 0.5, 0.4812], ["Ga", 0.1667, 0.8333, 0.4812], ["Ga", 0.0, 0.0, 0.4812], ["Ga", 0.1667, 0.3333, 0.4812], ["Ga", 0.3333, 0.6667, 0.4812], ["Ga", 0.3333, 0.1667, 0.4812], ["Ga", 0.5, 0.5, 0.4812], ["Ga", 0.6667, 0.8333, 0.4812], ["Ga", 0.5, 0.0, 0.4812], ["Ga", 0.6667, 0.3333, 0.4812], ["Ga", 0.8333, 0.6667, 0.4812], ["Ga", 0.8333, 0.1667, 0.4812], ["N", 0.1667, 0.6667, 0.4678], ["N", 0.3333, 1.0, 0.4678], ["N", 0.1667, 0.1667, 0.4678], ["N", 0.3333, 0.5, 0.4678], ["N", 0.5, 0.8333, 0.4678], ["N", 0.5, 0.3333, 0.4678], ["N", 0.6667, 0.6667, 0.4678], ["N", 0.8333, 1.0, 0.4678], ["N", 0.6667, 0.1667, 0.4678], ["N", 0.8333, 0.5, 0.4678], ["N", 0.0, 0.8333, 0.4678], ["N", 1.0, 0.3333, 0.4678], ["Ga", 0.1667, 0.6667, 0.4266], ["Ga", 0.3333, 1.0, 0.4266], ["Ga", 0.1667, 0.1667, 0.4266], ["Ga", 0.3333, 0.5, 0.4266], ["Ga", 0.5, 0.8333, 0.4266], ["Ga", 0.5, 0.3333, 0.4266], ["Ga", 0.6667, 0.6667, 0.4266], ["Ga", 0.8333, 1.0, 0.4266], ["Ga", 0.6667, 0.1667, 0.4266], ["Ga", 0.8333, 0.5, 0.4266], ["Ga", 0.0, 0.8333, 0.4266], ["Ga", 1.0, 0.3333, 0.4266], ["N", 0.0, 0.5, 0.4131], ["N", 0.1667, 0.8333, 0.4131], ["N", 0.0, 0.0, 0.4131], ["N", 0.1667, 0.3333, 0.4131], ["N", 0.3333, 0.6667, 0.4131], ["N", 0.3333, 0.1667, 0.4131], ["N", 0.5, 0.5, 0.4131], ["N", 0.6667, 0.8333, 0.4131], ["N", 0.5, 0.0, 0.4131], ["N", 0.6667, 0.3333, 0.4131], ["N", 0.8333, 0.6667, 0.4131], ["N", 0.8333, 0.1667, 0.4131], ["Ga", 0.0, 0.5, 0.3719], ["Ga", 0.1667, 0.8333, 0.3719], ["Ga", 0.0, 0.0, 0.3719], ["Ga", 0.1667, 0.3333, 0.3719], ["Ga", 0.3333, 0.6667, 0.3719], ["Ga", 0.3333, 0.1667, 0.3719], ["Ga", 0.5, 0.5, 0.3719], ["Ga", 0.6667, 0.8333, 0.3719], ["Ga", 0.5, 0.0, 0.3719], ["Ga", 0.6667, 0.3333, 0.3719], ["Ga", 0.8333, 0.6667, 0.3719], ["Ga", 0.8333, 0.1667, 0.3719], ["N", 0.1667, 0.6667, 0.3584], ["N", 0.3333, 1.0, 0.3584], ["N", 0.1667, 0.1667, 0.3584], ["N", 0.3333, 0.5, 0.3584], ["N", 0.5, 0.8333, 0.3584], ["N", 0.5, 0.3333, 0.3584], ["N", 0.6667, 0.6667, 0.3584], ["N", 0.8333, 1.0, 0.3584], ["N", 0.6667, 0.1667, 0.3584], ["N", 0.8333, 0.5, 0.3584], ["N", 0.0, 0.8333, 0.3584], ["N", 1.0, 0.3333, 0.3584], ["H", 0.3333, 1.0, 0.337], ["H", 0.1667, 0.1667, 0.337], ["H", 0.3333, 0.5, 0.337], ["H", 0.5, 0.8333, 0.337], ["H", 0.6667, 0.6667, 0.337], ["H", 0.6667, 0.1667, 0.337], ["H", 0.8333, 0.5, 0.337], ["H", 0.0, 0.8333, 0.337], ["H", 1.0, 0.3333, 0.337], ["Ga", 0.0014, 0.5033, 0.9998], ["Ga", 0.168, 0.8335, 0.9987], ["Ga", 0.9984, 0.9959, 0.9989], ["Ga", 0.1743, 0.3294, 0.0016], ["Ga", 0.3278, 0.6561, 0.0014], ["Ga", 0.3334, 0.1606, 0.0016], ["Ga", 0.5065, 0.5015, 0.9984], ["Ga", 0.6625, 0.8339, 0.9988], ["Ga", 0.4977, 0.9942, 0.9995], ["Ga", 0.6674, 0.3314, 0.0076], ["Ga", 0.8351, 0.6682, 0.9958], ["Ga", 0.8437, 0.1725, 0.9982], ["N", 0.1658, 0.6676, 0.014], ["N", 0.3346, 0.9966, 0.014], ["N", 0.1654, 0.1596, 0.0142], ["N", 0.3407, 0.4954, 0.0143], ["N", 0.4954, 0.8278, 0.0139], ["N", 0.5005, 0.3328, 0.0139], ["N", 0.6701, 0.6677, 0.0117], ["N", 0.8332, 0.0012, 0.0125], ["N", 0.6695, 0.1642, 0.0129], ["N", 0.833, 0.5018, 0.013], ["N", 0.9986, 0.829, 0.0126], ["N", 0.0086, 0.3384, 0.0131], ["Ga", 0.1669, 0.6678, 0.0545], ["Ga", 0.333, 0.9985, 0.0546], ["Ga", 0.1654, 0.165, 0.0548], ["Ga", 0.3347, 0.4996, 0.0549], ["Ga", 0.4995, 0.8323, 0.0544], ["Ga", 0.4981, 0.3338, 0.0554], ["Ga", 0.6677, 0.6671, 0.0534], ["Ga", 0.8335, 1.0, 0.0537], ["Ga", 0.667, 0.1639, 0.0549], ["Ga", 0.8356, 0.5034, 0.0549], ["Ga", 0.9998, 0.8326, 0.0536], ["Ga", 0.0013, 0.3342, 0.0542], ["N", 0.0, 0.5, 0.0681], ["N", 0.1667, 0.8333, 0.0681], ["N", 0.0, 0.0, 0.0681], ["N", 0.1667, 0.3333, 0.0681], ["N", 0.3333, 0.6667, 0.0681], ["N", 0.3333, 0.1667, 0.0681], ["N", 0.5, 0.5, 0.0681], ["N", 0.6667, 0.8333, 0.0681], ["N", 0.5, 0.0, 0.0681], ["N", 0.6667, 0.3333, 0.0681], ["N", 0.8333, 0.6667, 0.0681], ["N", 0.8333, 0.1667, 0.0681], ["Ga", 0.0, 0.5, 0.1093], ["Ga", 0.1667, 0.8333, 0.1093], ["Ga", 0.0, 0.0, 0.1093], ["Ga", 0.1667, 0.3333, 0.1093], ["Ga", 0.3333, 0.6667, 0.1093], ["Ga", 0.3333, 0.1667, 0.1093], ["Ga", 0.5, 0.5, 0.1093], ["Ga", 0.6667, 0.8333, 0.1093], ["Ga", 0.5, 0.0, 0.1093], ["Ga", 0.6667, 0.3333, 0.1093], ["Ga", 0.8333, 0.6667, 0.1093], ["Ga", 0.8333, 0.1667, 0.1093], ["N", 0.1667, 0.6667, 0.1228], ["N", 0.3333, 1.0, 0.1228], ["N", 0.1667, 0.1667, 0.1228], ["N", 0.3333, 0.5, 0.1228], ["N", 0.5, 0.8333, 0.1228], ["N", 0.5, 0.3333, 0.1228], ["N", 0.6667, 0.6667, 0.1228], ["N", 0.8333, 1.0, 0.1228], ["N", 0.6667, 0.1667, 0.1228], ["N", 0.8333, 0.5, 0.1228], ["N", 0.0, 0.8333, 0.1228], ["N", 1.0, 0.3333, 0.1228], ["Ga", 0.1667, 0.6667, 0.164], ["Ga", 0.3333, 1.0, 0.164], ["Ga", 0.1667, 0.1667, 0.164], ["Ga", 0.3333, 0.5, 0.164], ["Ga", 0.5, 0.8333, 0.164], ["Ga", 0.5, 0.3333, 0.164], ["Ga", 0.6667, 0.6667, 0.164], ["Ga", 0.8333, 1.0, 0.164], ["Ga", 0.6667, 0.1667, 0.164], ["Ga", 0.8333, 0.5, 0.164], ["Ga", 0.0, 0.8333, 0.164], ["Ga", 1.0, 0.3333, 0.164], ["N", 0.0, 0.5, 0.1775], ["N", 0.1667, 0.8333, 0.1775], ["N", 0.0, 0.0, 0.1775], ["N", 0.1667, 0.3333, 0.1775], ["N", 0.3333, 0.6667, 0.1775], ["N", 0.3333, 0.1667, 0.1775], ["N", 0.5, 0.5, 0.1775], ["N", 0.6667, 0.8333, 0.1775], ["N", 0.5, 0.0, 0.1775], ["N", 0.6667, 0.3333, 0.1775], ["N", 0.8333, 0.6667, 0.1775], ["N", 0.8333, 0.1667, 0.1775], ["Ga", 0.0, 0.5, 0.2187], ["Ga", 0.1667, 0.8333, 0.2187], ["Ga", 0.0, 0.0, 0.2187], ["Ga", 0.1667, 0.3333, 0.2187], ["Ga", 0.3333, 0.6667, 0.2187], ["Ga", 0.3333, 0.1667, 0.2187], ["Ga", 0.5, 0.5, 0.2187], ["Ga", 0.6667, 0.8333, 0.2187], ["Ga", 0.5, 0.0, 0.2187], ["Ga", 0.6667, 0.3333, 0.2187], ["Ga", 0.8333, 0.6667, 0.2187], ["Ga", 0.8333, 0.1667, 0.2187], ["N", 0.1667, 0.6667, 0.2321], ["N", 0.3333, 1.0, 0.2321], ["N", 0.1667, 0.1667, 0.2321], ["N", 0.3333, 0.5, 0.2321], ["N", 0.5, 0.8333, 0.2321], ["N", 0.5, 0.3333, 0.2321], ["N", 0.6667, 0.6667, 0.2321], ["N", 0.8333, 1.0, 0.2321], ["N", 0.6667, 0.1667, 0.2321], ["N", 0.8333, 0.5, 0.2321], ["N", 0.0, 0.8333, 0.2321], ["N", 1.0, 0.3333, 0.2321], ["H", 0.3333, 1.0, 0.2536], ["H", 0.1667, 0.1667, 0.2536], ["H", 0.3333, 0.5, 0.2536], ["H", 0.5, 0.8333, 0.2536], ["H", 0.6667, 0.6667, 0.2536], ["H", 0.6667, 0.1667, 0.2536], ["H", 0.8333, 0.5, 0.2536], ["H", 0.0, 0.8333, 0.2536], ["H", 1.0, 0.3333, 0.2536], ["O", 0.3053, 0.2485, 0.9118], ["Ga", 0.4752, 0.1319, 0.6486], ["O", 0.8831, 0.05, 0.7305], ["Ga", 0.6123, 0.9115, 0.8885], ["O", 0.4149, 0.4606, 0.7609], ["O", 0.9699, 0.6663, 0.7338], ["O", 0.3718, 0.2778, 0.816], ["O", 0.4091, 0.5029, 0.8533], ["O", 0.3165, 0.0253, 0.676], ["O", 0.0009, 0.9971, 0.9023], ["O", 0.3498, 0.6947, 0.6294], ["O", 0.1619, 0.8709, 0.901], ["O", 0.894, 0.8198, 0.7851], ["O", 0.1695, 0.8471, 0.96], ["Y", 0.1345, 0.129, 0.8176], ["O", 0.8649, 0.2149, 0.9608], ["O", 0.934, 0.9664, 0.8412], ["Y", 0.9394, 0.1248, 0.6573], ["O", 0.1695, 0.3422, 0.6317], ["Ga", 0.5629, 0.4313, 0.7549], ["O", 0.4872, 0.9606, 0.9019], ["O", 0.8557, 0.3244, 0.7419], ["O", 0.5209, 0.1356, 0.846], ["O", 0.1761, 0.4244, 0.7321], ["O", 0.7091, 0.324, 0.9168], ["Y", 0.0008, 0.8558, 0.8723], ["Y", 0.6078, 0.6478, 0.8709], ["O", 0.8559, 0.5174, 0.6824], ["O", 0.0107, 0.5499, 0.7911], ["Y", 0.5194, 0.2084, 0.7992], ["O", 0.662, 0.8164, 0.6279], ["O", 0.2143, 0.0539, 0.7314], ["Ga", 0.4546, 0.8892, 0.7545], ["Y", 0.7972, 0.3372, 0.6535], ["O", 0.6447, 0.4608, 0.7908], ["O", 0.7456, 0.9562, 0.7949], ["Y", 0.1301, 0.5438, 0.8729], ["O", 0.5883, 0.4343, 0.881], ["O", 0.2943, 0.5553, 0.7965], ["Y", 0.7575, 0.8667, 0.7553], ["O", 0.0131, 0.8409, 0.6835], ["O", 0.1509, 0.6654, 0.6847], ["O", 0.6398, 0.677, 0.6816], ["O", 0.7296, 0.2377, 0.8024], ["Y", 0.2364, 0.713, 0.7984], ["O", 0.6189, 0.2949, 0.6277], ["Y", 0.3543, 0.2923, 0.8664], ["Y", 0.1726, 0.8451, 0.7158], ["Ga", 0.2343, 0.4251, 0.7681], ["O", 0.5011, 0.9993, 0.6296], ["O", 0.5032, 0.502, 0.6294], ["Ga", 0.6574, 0.6582, 0.6433], ["O", 0.2959, 0.6122, 0.9643], ["O", 0.3378, 0.5266, 0.6793], ["O", 0.9409, 0.3052, 0.6844], ["O", 0.5562, 0.7404, 0.9071], ["O", 0.9918, 0.9812, 0.9605], ["O", 0.8051, 0.7073, 0.8997], ["Y", 0.5375, 0.8605, 0.6557], ["O", 0.7693, 0.0259, 0.9096], ["Y", 0.1881, 0.5321, 0.6527], ["O", 0.3421, 0.1665, 0.9633], ["Y", 0.0415, 0.6852, 0.9317], ["Y", 0.0123, 0.4879, 0.7149], ["O", 0.728, 0.0051, 0.677], ["Y", 0.437, 0.1679, 0.7131], ["Y", 0.4716, 0.5099, 0.8099], ["O", 0.2396, 0.7455, 0.8446], ["O", 0.2607, 0.7776, 0.7521], ["O", 0.3322, 0.168, 0.6317], ["O", 0.68, 0.674, 0.8271], ["O", 0.0147, 0.0093, 0.6312], ["Y", 0.3449, 0.3493, 0.6603], ["Y", 0.6771, 0.499, 0.925], ["O", 0.6395, 0.8296, 0.9609], ["Y", 0.9237, 0.3225, 0.7831], ["Ga", 0.3489, 0.3226, 0.9473], ["Y", 0.7339, 0.3367, 0.8705], ["O", 0.5169, 0.0198, 0.7264], ["O", 0.1647, 0.8689, 0.629], ["Y", 0.1107, 0.173, 0.7249], ["O", 0.1433, 0.1603, 0.6792], ["O", 0.6876, 0.6143, 0.741], ["Y", 0.4254, 0.7818, 0.938], ["O", 0.6058, 0.199, 0.6804], ["O", 0.7991, 0.1847, 0.8581], ["Y", 0.8636, 0.6156, 0.7755], ["O", 0.209, 0.0297, 0.8509], ["O", 0.5391, 0.7831, 0.7437], ["O", 0.4429, 0.3692, 0.704], ["O", 0.9344, 0.5341, 0.8746], ["Y", 0.1723, 0.0273, 0.9333], ["O", 0.9922, 0.5187, 0.9615], ["O", 0.505, 0.9898, 0.9613], ["Y", 0.9583, 0.1513, 0.8784], ["Y", 0.6499, 0.0385, 0.8258], ["Y", 0.0116, 0.6937, 0.6517], ["Y", 0.0938, 0.4183, 0.9412], ["Y", 0.8166, 0.6647, 0.702], ["O", 0.8147, 0.6585, 0.6298], ["Y", 0.4575, 0.5742, 0.7162], ["O", 0.5168, 0.4714, 0.9585], ["O", 0.9952, 0.5088, 0.6292], ["O", 0.5224, 0.2532, 0.7537], ["Y", 0.8095, 0.8641, 0.9325], ["Y", 0.7391, 0.1345, 0.7121], ["O", 0.4576, 0.9523, 0.7923], ["Ga", 0.8015, 0.8511, 0.8161], ["O", 0.1943, 0.3184, 0.9628], ["O", 0.1423, 0.2534, 0.8504], ["O", 0.196, 0.6307, 0.914], ["O", 0.0952, 0.2501, 0.7806], ["Ga", 0.161, 0.0124, 0.6543], ["O", 0.6199, 0.8621, 0.8529], ["O", 0.0489, 0.3506, 0.8986], ["Y", 0.3368, 0.9446, 0.8671], ["O", 0.8399, 0.1927, 0.6277], ["O", 0.8313, 0.6622, 0.9561], ["Y", 0.6808, 0.1316, 0.9352]]}, "definitions": "The barrier for holes is the channel's valence edge less the insulator's, and that for electrons is the insulator's conduction edge less the channel's. By our own rule, the glass's valence edge passes over one filled level for every 20 anions, which in oxides usually puts it 0.2 to 0.7 eV under the highest, and with nitrogen can put it further. Its conduction edge passes over up to as many empty levels that are spread over fewer than ten atoms.", "run_times": ["r²SCAN and HSE06 on the channel's crystal (4 atoms): 11 s on 16 vCPUs (Intel Xeon).", "melt, quench and vibrations of the glass with PET-MAD, 6 runs (100 atoms): 1,269 to 1,953 s each on 4 vCPUs (AMD EPYC).", "r²SCAN relaxation of the glass in the DFT code, 6 runs (100 atoms): 99 to 642 s each on 16 vCPUs (AMD EPYC, Intel Xeon).", "levels of the glass in the DFT code, once with HSE06 and twice with dielectric-dependent PBE0, 6 runs (100 atoms): 203 to 307 s each on 16 vCPUs (AMD EPYC).", "melt and quench of the insulator on the channel with PET-MAD, 10 runs (287 atoms): 715 to 1,841 s each on 16 vCPUs (AMD EPYC, Intel Xeon).", "r²SCAN relaxation of the stack in the DFT code, 10 runs (377 atoms): 333 to 1,041 s each on 16 vCPUs (AMD EPYC, Intel Xeon)."]}